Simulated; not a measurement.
{"formula": "ScHf", "space_group": "Pmmn", "property": "optical response and colour of a metal", "method": {"name": "r²SCAN", "program": "dft", "known_error": "In our tests on 21 metals, its reflectance near 633 nm missed the measured one by 4 percentage points in the median, but by 19 to 28 in copper, TiN and AuAl₂, and in an earlier test by 38 in VN."}, "notes": ["The spectrum is that of independent particles, without local fields or spin–orbit coupling. The free electrons' damping isn't calculated, but taken as 0.1 eV. The transitions between bands are smeared by 0.1 eV, and their lifetimes, which would smooth peaks and dips, are left out.", "A reflectance is a flat surface's at normal incidence, and the colour is that of its mirror reflection in daylight. They and ε are means over polarisations. The film is free-standing and has that mean ε, and the sunlight is AM1.5G. The sphere is far smaller than the wavelength, and a value for a range is a mean over photon energy. The dip is the lowest clear local minimum from 390 to 750 nm, and its place is only rough.", "The lowest plasmon is taken as the first energy at which ε₁ rises through zero with an ε₂ under 2, or under 5 if that zero is sharp. The strongest peak of energy loss can lie far higher. Over 8 eV ε₁ often grazes zero, so the plasmon can be many eV wide, and another zero could have counted. Its energy hasn't been tested against measurement."], "structure": {"origin_choice": 2, "cell": {"a": 3.228, "b": 5.042, "c": 5.713}, "sites": [["Sc", "2a", 0.25, 0.25, 0.0927], ["Hf", "2b", 0.25, 0.75, 0.4207]], "relaxed_in": "r²SCAN", "starting_structure": "a calculated one from the Alexandria database"}, "values": {"unscreened_plasma_energy_of_free_electrons_eV": 3.2, "least_unscreened_plasma_energy_over_polarisations_eV": 2.92, "polarisation_of_plasmon_and_onset": "along b", "lowest_plasmon_eV": 8.37, "interband_onset_eV": null, "reflectance_percent": {"450 nm": 56, "550 nm": 55, "633 nm": 49, "650 nm": 48}, "permittivity_at_633_nm": {"ε1": 6.7, "ε2": 19}, "dip_in_reflectance": {"wavelength_nm": 670, "reflectance_percent": 48}, "interband_ε2": {"0.5 eV": 37, "0.75 eV": 32, "1 eV": 28, "1.25 eV": 25, "1.5 eV": 20, "2 eV": 20, "3 eV": 16, "5 eV": 5.8}, "colour_CIELAB": {"L*": 78, "a*": -1, "b*": -2, "C*": 3}, "sunlight_absorbed_by_an_opaque_piece_percent": 45, "daylight_through_a_10_nm_film_percent": 21, "width_of_hyperbolic_range_eV": 0.0, "absorption_of_a_small_sphere_in_water_um2_per_um3": {"400 to 700 nm": 13, "700 to 1350 nm": 6.0}, "mean_interband_ε2_from_800_to_2500_nm": 28}, "ground_state": {"method": "r²SCAN", "program": "dft", "energy_above_hull_meV_per_atom": 23, "magnetic_order": "none"}, "notes_on_the_results": {"notes": ["The free electrons' plasma energy is 3.20 eV (3.3 along a, 3.3 along b and 2.9 along c). The plasmon is given for light polarised along b, where the crystal conducts best. That polarisation's ε₁ first rises through zero at 0.75 eV, but with an ε₂ of 42 that is too damped to count as a plasmon. The lowest zero that is sharp, or has little loss, is the plasmon at 8.37 eV. By axis, the lowest plasmons are: 6.83 eV (a zero at 0.88 eV is too damped) along a, none under 8 eV (a zero at 0.75 eV is too damped) along b and none under 8 eV (a zero at 0.98 eV is too damped) along c.", "Up to 8 eV, the mean ε₂ of the transitions between bands has a local peak of 22 at 2.2 eV. For light polarised along b, the ε₂ of the transitions between bands is already over 1 at 0.3 eV, the lowest energy that is looked at, so no onset is given. A clear window, in which it stays under 1 just above the plasmon, is looked for only where the plasmon lies under 5 eV.", "At 633 nm, depending on the polarisation, it reflects 46% along a, 53% along b and 47% along c, a contrast of 7 points.", "The absorption of a small sphere of it in water has no strong, clear peak between 0.5 and 5 eV, but rises to 88 μm² per μm³ by 5 eV. The sphere's plasmon needs ε₁ near −3.5 and a small ε₂.", "From 6.83 eV to 8 eV, the highest that is looked at, ε₁ is negative for one polarisation and positive for another, and that is the widest of several such stretches. But to count as hyperbolic it has to be larger in size than ε₂ in both, and no such range is 0.05 eV wide. Within that stretch it comes nearest at 7.08 eV, where ε is 1.2 + 2.8i along a, −1.6 + 2.2i along b and 0.31 + 3.1i along c."]}, "run_times": {"this_property": ["r²SCAN single point with independent-particle optics (4 atoms, 616 k-points, 308-point k-mesh for the optics, 85 bands, k·p interpolation between the k-points): 50 s on 4 vCPUs (AMD EPYC)."]}}